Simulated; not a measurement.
{"formula": "TbMnO3", "space_group": "Pnma", "property": "the optical frequencies, with the atoms that move in each", "method": {"name": "lattice dynamics at Γ, starting from the crystal as relaxed in PBE+D3", "program": "our DFT code", "run_in": "PBE+D3", "as_run": ["Our DFT code calculated the vibrations at Γ by perturbation theory in PBE+D3, for the relaxed crystal, in its magnetic order and averaged over that order's domains."], "in_general": "The harmonic frequencies at the zone centre of the primitive cell are calculated in the ground state's own method and magnetic order, for a metal or an insulator. They leave out the longitudinal shift, anharmonicity and the rest of the zone, so they can't show that a crystal is stable. Against 15 or more crystals' measurements, r²SCAN's and HSE06's highest frequency was typically 2 or 3% off, more if soft. Our DFT code gives the force constants, or VASP the forces on displaced atoms, from which our own scripts take them. The scripts impose the crystal's symmetry and the acoustic sum rule, and find the modes.", "caveats": ["Our PAW files hold the 4f electrons of Tb in the core, as those of a trivalent ion, so its 4f moments and levels are left out unless a method treats that shell by name."]}, "notes": ["Our DFT code calculated the vibrations at Γ by perturbation theory in PBE+D3, for the relaxed crystal, in its magnetic order and averaged over that order's domains."], "structure": {"cell": {"a": 5.876, "b": 7.351, "c": 5.256}, "sites": [["Tb", "4c", 0.0866, 0.25, 0.48], ["Mn", "4a", 0, 0, 0], ["O", "4c", 0.4672, 0.25, 0.6092], ["O", "8d", 0.1731, 0.5524, 0.7014]], "relaxed_in": "PBE+D3", "starting_structure": "a measured one from the Crystallography Open Database"}, "values": {"lowest_optical_vibration_at_Γ_in_cm⁻¹": 78, "highest_vibration_at_Γ_without_the_longitudinal_shift_in_cm⁻¹": 627}, "notes_on_the_results": {"notes": ["Optical vibrations at Γ in cm⁻¹, each with the element that has the largest share of its kinetic energy: 78 (81% Tb), 91 (76% Tb), 109 (70% Tb), 110 (98% Tb), 111 (97% Tb), 135 (98% Tb), 136 (96% Tb), 157 (94% Tb), 162 (59% Mn), 163 (99% Tb), 164 (61% Mn), 177 (39% Mn), 179 (60% Mn), 187 (75% Mn), 196 (59% Mn), 207 (63% Mn), 244 (65% Mn), 245 (46% Mn), 257 (62% Mn), 274 (50% O), 276 (98% O), 278 (96% O), 296 (57% O), 303 (99% O), 309 (99% O), 311 (72% O), 313 (95% O), 314 (85% O), 321 (57% O), 322 (99% O), 323 (99% O), 343 (97% O), 344 (52% O), 363 (97% O), 370 (76% O), 376 (77% Mn), 380 (100% O), 386 (87% O), 437 (100% O), 444 (99% O), 453 (100% O), 456 (86% O), 462 (100% O), 487 (86% O), 491 (78% O), 494 (100% O), 505 (99% O), 508 (77% O), 508 (70% O), 509 (98% O), 538 (76% O), 546 (80% O), 554 (100% O), 560 (88% O), 570 (89% O), 585 (100% O), 627 (99% O). In a polar crystal these are the transverse frequencies.", "Each element's frequency in cm⁻¹, if one of its atoms moved in every primitive cell, all in step, with the other atoms held, as a root mean square over sites and directions: Tb 144, Mn 298 and O 419. The root mean square of all the frequencies at Γ, with the three acoustic ones as zero, is 357 cm⁻¹."]}, "run_times": {"this_calculation": ["Our DFT code, PBE+D3 DFPT Γ-point phonons with their ground state (40 atoms, 96 k-points, spin-polarised): 4.2 h on 16 vCPUs (AMD EPYC)."]}}